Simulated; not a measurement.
{"formula": "Sr2PtHfO6", "space_group": "C2/m", "property": "infrared spectrum", "method": {"name": "r²SCAN, from the harmonic vibrations at Γ and the Born charges", "program": "dft", "known_error": "In our tests of r²SCAN on 200 measured infrared and Raman lines of 41 crystals, half of the frequencies were within 1.6% and nine in ten within 7%, soft ones worst, but no intensity was compared with a measurement."}, "notes": ["By symmetry, the optical modes are 7Ag + 5Bg, seen in Raman spectra alone; and 6Au + 9Bu, seen in infrared spectra alone.", "Only a few kinds of bond are examined in naming a mode's motion, so it may also stretch others.", "The lines are at their harmonic, transverse frequencies. Stability away from Γ wasn't calculated. Intensities are areas, averaged over directions and for a mole of the formula as it's written. A relative one has the largest as 100, and is null where symmetry forbids the line. Brackets give the direction of the field that is absorbed. Only the main shares of the kinetic energy are given.", "The values leave out spin–orbit coupling.", "The remaining notes are on the crystal's structure and ground state.", "In our tests on compounds of Rh, Ir, Pd, Pt or Au with oxygen or a halogen, the gap in r²SCAN was typically 30 to 50% narrower than HSE06's, which may itself be too wide."], "caution": "Some of these results are doubtful; see the notes after them.", "structure": {"cell": {"a": 9.821, "b": 5.658, "c": 5.724, "beta": 125.46}, "sites": [["Sr", "4i", 0.2515, 0, 0.7564], ["Pt", "2a", 0, 0, 0], ["Hf", "2d", 0, 0.5, 0.5], ["O", "4i", 0.247, 0, 0.3093], ["O", "8j", 0.0334, 0.247, 0.7862]], "relaxed_in": "r²SCAN", "starting_structure": "a calculated one, made by putting other elements into a structure from the Materials Project or the Crystallography Open Database and relaxing it with the learned potential PET-OMat"}, "values": {"infrared_active_lines": 15, "strongest_line_cm-1": 599, "its_intensity_km_per_mol": 2333, "total_intensity_km_per_mol": 10421, "highest_polar_longitudinal_frequency_cm-1": 764, "lines": [{"frequency_cm-1": 59, "symmetry": "Bg", "relative_intensity": null, "raman_active": true, "kinetic_energy": "O 99%"}, {"frequency_cm-1": 78, "symmetry": "Bg", "relative_intensity": null, "raman_active": true, "kinetic_energy": "O 84%, Sr 16%"}, {"frequency_cm-1": 118, "symmetry": "Au (∥ b)", "relative_intensity": 12, "raman_active": false, "kinetic_energy": "Sr 71%"}, {"frequency_cm-1": 127, "symmetry": "Bu (⊥ b)", "relative_intensity": 9, "raman_active": false, "kinetic_energy": "Sr 72%, Pt 15%"}, {"frequency_cm-1": 133, "symmetry": "Bg", "relative_intensity": null, "raman_active": true, "kinetic_energy": "Sr 82%, O 18%"}, {"frequency_cm-1": 134, "symmetry": "Ag", "relative_intensity": null, "raman_active": true, "kinetic_energy": "Sr 100%"}, {"frequency_cm-1": 143, "symmetry": "Ag", "relative_intensity": null, "raman_active": true, "kinetic_energy": "Sr 90%"}, {"frequency_cm-1": 147, "symmetry": "Bu (⊥ b)", "relative_intensity": 7, "raman_active": false, "kinetic_energy": "Sr 72%, Pt 15%"}, {"frequency_cm-1": 206, "symmetry": "Ag", "relative_intensity": null, "raman_active": true, "kinetic_energy": "O 90%"}, {"frequency_cm-1": 210, "symmetry": "Bu (⊥ b)", "relative_intensity": 16, "raman_active": false, "kinetic_energy": "Hf 66%, Pt 25%"}, {"frequency_cm-1": 212, "symmetry": "Au (∥ b)", "relative_intensity": 14, "raman_active": false, "kinetic_energy": "Hf 67%, Pt 24%"}, {"frequency_cm-1": 213, "symmetry": "Bu (⊥ b)", "relative_intensity": 17, "raman_active": false, "kinetic_energy": "Hf 63%, Pt 29%"}, {"frequency_cm-1": 271, "symmetry": "Au (∥ b)", "relative_intensity": 0, "raman_active": false, "kinetic_energy": "O 95%"}, {"frequency_cm-1": 281, "symmetry": "Au (∥ b)", "relative_intensity": 4, "raman_active": false, "kinetic_energy": "O 98%"}, {"frequency_cm-1": 319, "symmetry": "Bu (⊥ b)", "relative_intensity": 15, "raman_active": false, "kinetic_energy": "O 88%"}, {"frequency_cm-1": 331, "symmetry": "Au (∥ b)", "relative_intensity": 17, "raman_active": false, "kinetic_energy": "O 81%, Pt 19%"}, {"frequency_cm-1": 339, "symmetry": "Bu (⊥ b)", "relative_intensity": 17, "raman_active": false, "kinetic_energy": "O 82%, Pt 18%"}, {"frequency_cm-1": 347, "symmetry": "Bg", "relative_intensity": null, "raman_active": true, "kinetic_energy": "O 99%"}, {"frequency_cm-1": 358, "symmetry": "Bu (⊥ b)", "relative_intensity": 30, "raman_active": false, "kinetic_energy": "O 84%, Pt 15%"}, {"frequency_cm-1": 365, "symmetry": "Ag", "relative_intensity": null, "raman_active": true, "kinetic_energy": "O 100%"}, {"frequency_cm-1": 375, "symmetry": "Ag", "relative_intensity": null, "raman_active": true, "kinetic_energy": "O 100%"}, {"frequency_cm-1": 596, "symmetry": "Bu (⊥ b)", "relative_intensity": 94, "raman_active": false, "kinetic_energy": "O 94%", "motion": "stretches Pt–O and Hf–O"}, {"frequency_cm-1": 599, "symmetry": "Au (∥ b)", "relative_intensity": 100, "raman_active": false, "kinetic_energy": "O 94%", "motion": "stretches Pt–O and Hf–O"}, {"frequency_cm-1": 613, "symmetry": "Bu (⊥ b)", "relative_intensity": 92, "raman_active": false, "kinetic_energy": "O 95%", "motion": "stretches Pt–O and Hf–O"}, {"frequency_cm-1": 728, "symmetry": "Ag", "relative_intensity": null, "raman_active": true, "kinetic_energy": "O 100%", "motion": "stretches Pt–O and Hf–O"}, {"frequency_cm-1": 731, "symmetry": "Bg", "relative_intensity": null, "raman_active": true, "kinetic_energy": "O 100%", "motion": "stretches Pt–O and Hf–O"}, {"frequency_cm-1": 815, "symmetry": "Ag", "relative_intensity": null, "raman_active": true, "kinetic_energy": "O 100%", "motion": "stretches Hf–O and Pt–O"}]}, "ground_state": {"method": "r²SCAN", "program": "dft", "energy_above_hull_meV_per_atom": 0, "magnetic_order": "none"}, "notes_on_the_results": {"notes": ["The second strongest line, at 596 cm⁻¹, is 94% as strong as the strongest, so a small error could make them change places.", "The Born charges, as means over directions and each element's atoms, are 2.55 for Sr, 3.29 for Pt, 6.62 for Hf and −2.50 for O. A line's dipole needn't follow from the mean Born charges, since their principal values run from −4.53 to −1.42 for O."]}, "run_times": {"this_property": ["r²SCAN DFPT Γ-point phonons, permittivity and Born charges with their ground state (10 atoms, 5×5×5 k-mesh, further k-points of its own for the field's response): 48 s on 16 vCPUs (AMD EPYC)."]}}